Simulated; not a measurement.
{"formula": "WB4", "space_group": "P6_3/mmc", "property": "relaxed structure and ground state", "method": {"name": "PBEsol", "program": "dft", "in_general": "The crystal is relaxed with density functional theory in a plane-wave PAW code, using PBEsol, a GGA functional, with spin. DFT starts from a learned potential's guess (PET-MAD or PET-OMat) where that lies near the starting structure, and from the starting structure too where the guess goes far. A few collinear magnetic orders are tried wherever a moment survives, and the relaxation keeps the starting symmetry unless such an order lowers it. All this is at 0 K, for perfectly ordered crystals, without zero-point energy, spin–orbit coupling, a Hubbard U or long-range dispersion forces.", "caveats": ["Two compounds called WB₄ have this group. This is the stoichiometric one, made under high pressure, and a model of the usual one, which is about WB₄.₂, is calculated apart."]}, "structure": {"cell": {"a": 2.936, "c": 10.952}, "sites": [["W", "2c", "1/3", "2/3", 0.25], ["B", "4f", "1/3", "2/3", 0.0456], ["B", "4f", "1/3", "2/3", 0.6115]], "relaxed_in": "PBEsol", "starting_structure": "a calculated one from the Open Quantum Materials Database", "before_relaxation": {"space_group": "P6_3/mmc", "cell": {"a": 2.951, "c": 10.999}, "sites": [["W", "2c", "1/3", "2/3", 0.25], ["B", "4f", "1/3", "2/3", 0.0454], ["B", "4f", "1/3", "2/3", 0.6109]]}}, "values": {"volume_Å3_per_atom": 8.17, "density_g_per_cm3": 9.23, "formation_energy_eV_per_atom": -0.272, "band_gap_eV": 0.0, "magnetic_order": "none"}, "notes_on_the_results": {"notes": ["Relaxed WB₄: space group P6_3/mmc, 10 atoms in the primitive cell, 8.17 Å³ per atom, 9.23 g/cm³", "Neighbours: W has 8 B (2 at 2.24 and 6 at 2.27 Å) and 6 W at 2.94 Å. B1 has 7 B (1 at 1.72, 3 at 1.84 and 3 at 1.97 Å) and 1 W at 2.24 Å. B2 has 4 B (1 at 1.72 and 3 at 1.84 Å) and 3 W at 2.27 Å.", "Formation energy: −0.272 eV per atom, from bcc W (space group Im-3m) and α-rhombohedral B (space group R-3m).", "Magnetism: no moments survive from a start with parallel spins.", "Band gap (PBEsol): none, so it is a metal. Its electrons could fill whole bands, but these overlap the next by at least 0.89 eV. The density of states at the Fermi level, averaged over about 0.1 eV, is 0.10 per eV per atom."]}, "run_times": {"this_calculation": ["The learned potential PET-MAD, first guess at the structure, which DFT may not use (10 atoms): 15 s on 4 vCPUs (AMD EPYC).", "PBEsol single point, 4 runs (10 atoms): from 5 s (192 k-points, spin-polarised) to 6 s (576 k-points, spin-polarised, light settings) on 4 vCPUs, summing to 22 s.", "PBEsol relaxation (10 atoms, 676 k-points, 6 steps): 8 s on 4 vCPUs (AMD EPYC).", "PBEsol relaxation (10 atoms, 1,445 k-points, 5 steps): 6 s on 16 vCPUs (Intel Xeon).", "PBEsol single point with band energies (10 atoms, 676 k-points, bands at 216 k-points): 9 s on 4 vCPUs (AMD EPYC).", "Together these used 5.2 vCPU-minutes."]}}